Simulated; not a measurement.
{"formula": "NbNiIn", "space_group": "F-43m", "property": "electronic permittivity and Born charges", "method": {"name": "HSE06 perturbation theory, with the ions held, on the structure from r²SCAN", "program": "dft", "known_error": "In our tests of HSE06 on 19 crystals without moments, the electronic permittivity was typically 2% from the measured one, and at worst 35% too low."}, "notes": ["The indices and the reflectance, at normal incidence, hold well below the gap and above the vibrations, and the polarisability is by Clausius and Mossotti's relation.", "The structure's stability wasn't tested in HSE06.", "The remaining notes are on the crystal's structure and ground state.", "In an intermetallic compound, boride, carbide or silicide of a transition metal, the gap in r²SCAN can be too wide as well as too narrow."], "caution": "Some of these results are doubtful; see the notes after them.", "values": {"electronic_permittivity": 42.4, "refractive_index": 6.51, "principal_refractive_indices": [6.514, 6.514, 6.514], "birefringence": 0.0, "reflectance_below_the_gap": 0.539, "electronic_polarisability_Å3_per_formula_unit": 11.8, "electronic_permittivity_tensor": [[42.4, 0, 0], [0, 42.4, 0], [0, 0, 42.4]], "born_charges_e": [{"site": "Nb", "mean": 4.27}, {"site": "Ni", "mean": -4.59}, {"site": "In", "mean": 0.33}]}, "structure": {"cell": {"a": 5.959}, "sites": [["Nb", "4a", 0, 0, 0], ["Ni", "4c", 0.25, 0.25, 0.25], ["In", "4b", 0.5, 0.5, 0.5]], "relaxed_in": "r²SCAN", "starting_structure": "a calculated one from the Alexandria database"}, "ground_state": {"method": "r²SCAN", "program": "dft", "energy_above_hull_meV_per_atom": 52, "magnetic_order": "none"}, "notes_on_the_results": {"notes": ["Where the gap without exact exchange is narrow or closed, as it is here, HSE06's electronic permittivity can be far off."]}, "run_times": {"this_property": ["HSE06 single point (3 atoms, 5×5×5 k-mesh): 4 s on 16 vCPUs (AMD EPYC).", "HSE06 DFPT permittivity and Born charges with their ground state (3 atoms, 5×5×5 k-mesh, 10×10×10 non-uniform k-mesh for the field's response in a reduced basis, 3×3×3 k-mesh for the exact exchange in that response): 85 s on 16 vCPUs (AMD EPYC).", "Together these used 24 vCPU-minutes."]}}